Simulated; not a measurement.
{"formula": "Sc4FeAl", "space_group": "C2/c", "property": "plasma frequency and Fermi velocity", "method": {"name": "r²SCAN", "program": "The DFT code and BoltzTraP2 26.3.1", "known_error": "In our tests on 28 metals, its plasma frequencies missed the measured ones by 13% in the median and were mostly too high, most of all in the magnets Fe and FeSn, at 1.7 and 2.6 times the measured."}, "notes": ["BoltzTraP2 interpolated the bands from 6544 irreducible k-points. The sums over the Fermi surface are at 300 K, without spin–orbit coupling. The plasma frequency is Drude's, unscreened. All electrons are taken to have one mean free path λ, which isn't calculated. Correlations that make electrons heavier are left out.", "These are the figures of the magnetic order that is given, and can change much with that order.", "The remaining notes are on the crystal's structure and ground state.", "r²SCAN puts the magnetic metals Cr, Fe and Co too low in energy beside many of their compounds, so one that has been made can seem unstable, most of all where that element is among its competing phases.", "r²SCAN can give a metal moments that are too large, or that the real one lacks, and can choose the wrong order."], "caution": "The crystal's structure or ground state is in some doubt; see the notes after the results.", "structure": {"cell": {"a": 8.145, "b": 12.372, "c": 5.379, "beta": 109.92}, "sites": [["Sc", "8f", 0.1122, 0.1729, 0.0615], ["Sc", "8f", 0.2118, 0.4256, 0.3565], ["Fe", "4e", 0, 0.0006, 0.25], ["Al", "4e", 0, 0.6272, 0.25]], "relaxed_in": "r²SCAN", "starting_structure": "a calculated one from the Alexandria database"}, "values": {"plasma_frequency_eV": 1.5, "rms_fermi_velocity_1e5_m_per_s": 1.41, "resistivity_times_mean_free_path_1e-16_ohm_m2": 34.1, "lowest_plasma_frequency_eV": 1.01, "highest_plasma_frequency_eV": 1.91, "resistivity_times_mean_free_path_along_best_axis_1e-16_ohm_m2": 21.5, "resistivity_times_mean_free_path_along_worst_axis_1e-16_ohm_m2": 71.5}, "ground_state": {"method": "r²SCAN", "program": "dft", "energy_above_hull_meV_per_atom": 112, "magnetic_order": "antiferromagnetic", "kind_of_order_is_decided_in_this_method": false}, "notes_on_the_results": {"notes": ["The plasma frequency is 1.91 eV at 18° from [10−1], 1.45 at 7° from [101] and 1.01 along b, with a root mean square of 1.50. On their own k-mesh, these sums have 0.92 states per eV and atom at the Fermi level.", "The resistivity times λ is 21.5 × 10⁻¹⁶ Ω m² at 18° from [10−1], 36.4 at 6° from [101] and 71.5 along b, with a harmonic mean of 34.1.", "The remaining notes are on the crystal's structure and ground state.", "The magnetic order is undecided, since the lowest states are too close to rank with confidence."]}, "run_times": {"this_property": ["r²SCAN single point with band energies, 33 runs (24 atoms, 180 k-points, spin-polarised): from 87 s (bands at 54 k-points) to 4.8 min (bands at 320 k-points) on 16 vCPUs (AMD EPYC), summing to 1.8 h.", "BoltzTraP2, band interpolation and Boltzmann transport, 5 runs (24 atoms, 34 bands): from 4 s (54 irreducible k-points) to 34 s (2,388 irreducible k-points) on 4 vCPUs (Intel Xeon), summing to 58 s.", "BoltzTraP2, band interpolation and Boltzmann transport (24 atoms, 34 bands, 6,544 irreducible k-points): 2.4 min on 32 vCPUs (AMD EPYC).", "Together these used 31 vCPU-hours."]}}